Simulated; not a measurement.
{"formula": "Sr3Ge2As4", "space_group": "P2_1/c", "property": "surface energy and band edges", "of": {"face": "(1 0 -1)", "termination": "Ge, with GeAs at 0.50 Å beneath it as cut"}, "method": {"name": "r²SCAN+rVV10 on a slab, with HSE06 for the band edges that are marked so", "program": "dft", "known_error": "In our tests on ten faces, ionisation energies were on average 0.4 eV off in HSE06 and 0.8 in r²SCAN, and up to 1.1 and 1.7 too low (MgO), and seven faces' affinities 0.3 and 0.4 eV off on average, and up to 0.9 and 1.2; the surface energy is untested."}, "notes": ["The cut breaks 7.7 Sr–As (3.11 to 3.30 Å) and 2.6 Ge–As (2.48 to 2.51 Å) bonds per nm², for the two new faces together.", "The slab is bare and stoichiometric. A learned potential (PET-OMat) chose its cut and starting positions, from which r²SCAN+rVV10 relaxed it, with its middle held. A reconstruction may have been missed."], "caution": "Some of these results are doubtful; see the notes after them.", "values": {"surface_energy_J_per_m2": 0.6, "ionisation_energy_eV": 4.05, "electron_affinity_eV": 3.0, "ionisation_energy_hse06_eV": 4.17, "electron_affinity_hse06_eV": 2.81, "gap_at_face_eV": 1.05, "tensile_surface_stress_averaged_over_directions_N_per_m": 0.4, "outer_atoms_move_out_from_slab_middle_A": {"Ge": -1.08}}, "structure": {"cell": {"a": 7.623, "b": 18.507, "c": 7.465, "beta": 111.85}, "sites": [["Sr", "4e", 0.2187, 0.1847, 0.0119], ["Sr", "4e", 0.2555, 0.0627, 0.5114], ["Sr", "4e", 0.2604, 0.559, 0.5031], ["Ge", "4e", 0.212, 0.6287, 0.0281], ["Ge", "4e", 0.3135, 0.7401, 0.9149], ["As", "4e", 0.0084, 0.5608, 0.7538], ["As", "4e", 0.0411, 0.686, 0.2204], ["As", "4e", 0.4953, 0.5681, 0.2405], ["As", "4e", 0.4995, 0.6982, 0.7233]], "relaxed_in": "r²SCAN+rVV10", "starting_structure": "a measured one from the Crystallography Open Database", "slab": {"atoms": 108, "thickness_A": 18.7, "surface_cell": {"a": 8.45, "b": 18.51, "gamma": 90.0}}}, "ground_state": {"method": "r²SCAN+rVV10", "program": "dft", "energy_above_hull_meV_per_atom": 0, "magnetic_order": "none"}, "notes_on_the_results": {"notes": ["Relaxing forms new Ge–As bonds of 2.63 Å in place of severed ones.", "It moves Ge atoms by up to 1.1 Å, so the values are of a face that has rearranged, and may no longer end as it was cut.", "The remaining notes are on the crystal's structure and ground state.", "At its size, the gap in r²SCAN+rVV10 is typically 20 to 40% too narrow, by our tests, and can be under half the real one."]}, "run_times": {"this_property": ["The learned potential PET-OMat, first guess at the structure, which DFT may not use (36 atoms): 8 s on 4 vCPUs (AMD EPYC).", "The learned potential PET-OMat, screening and relaxations of candidate slabs, 4 runs: from 52 s (at most 128 atoms, 1 face) to 6.2 min (at most 128 atoms, 13 faces) on 16 vCPUs, summing to 10 min.", "r²SCAN+rVV10 relaxation in a fixed cell, 7 runs (cell with vacuum): from 21 s (36 atoms, 9 k-points, 5 steps) to 5.3 min (108 atoms, 10 k-points, 4 steps) on 16 vCPUs (Intel Xeon), summing to 19 min.", "r²SCAN+rVV10 single point, 13 runs: from 13 s (36 atoms, 4 k-points, cell with vacuum) to 7.5 min (108 atoms, 24 k-points, cell with vacuum) on 16 vCPUs, summing to 20 min.", "r²SCAN+rVV10 single point with band energies, 5 runs: from 13 s (36 atoms, 10 k-points, bands at 1 k-point) to 11 min (108 atoms, 24 k-points, bands at 10 k-points, cell with vacuum) on 16 vCPUs (Intel Xeon), summing to 21 min.", "HSE06 single point with band energies (36 atoms, 9 k-points, bands at 5 k-points): 65 s on 32 vCPUs (Intel Xeon).", "HSE06 single point, 3 runs (cell with vacuum): from 78 s (36 atoms, 4 k-points) to 30 min (72 atoms, 6 k-points) on 16 vCPUs (Intel Xeon), summing to 38 min.", "Together these used 29 vCPU-hours.", "These runs were for 3 cuts of its faces together."]}}